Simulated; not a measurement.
{"formula": "Zr3GeO8", "space_group": "I-42m", "property": "doping limits", "method": {"name": "r²SCAN supercells of the charged native defects, at one k-point, corrected for their size, and set against HSE06's band edges, with the energies of some that come near setting a limit from a larger supercell of 144 atoms", "program": "VASP 6.6.1, with our DFT code for the band edges and the permittivity, and pydefect 0.10.1 for the correction", "known_error": "Where two crystals' limits differed by 0.75 eV or more, the one with the lower value had reached the higher measured carrier density in 26 of 26 p-type pairs, mostly against three oxides, and 36 of 47 n-type ones, and in wide gaps the limits can be too hopeful by 0.7 eV or more."}, "notes": ["The limits are from vacancies of Zr, Ge and O; the vacancy of a whole GeO₄ ion; interstitial Zr, Ge and O; the antisites O on Zr, O on Ge, Zr on O, Ge on O and Ge on Zr. Net charges are in brackets, with any spin. With its electrons paired, each is taken at its usual charges, or, if it has none, at growing charges of both signs, up to one that is too great for it, and beyond 4 only as far as its ions' full charges lead. Unpaired electrons are tried where one of those states has a level for them. A listed state needn't be the defect's stable one anywhere in the gap, and at a high charge may include carriers that the host traps beside it. No molecular ion was calculated as an interstitial. The supercell has 60 atoms, and its images lie 9.5 Å apart. There, at one mean-value k-point, away from Γ, VASP relaxed 137 defect structures with PBEsol, and then, with r²SCAN, each defect's best at each charge that it held. A relaxation stops, often at its first step in the second functional, once it is predicted to gain under 4 meV more in the first or 8 meV in the second, and that gain is counted. One that runs out of steps may have up to 50 meV left. The size correction (after Kumagai and Oba) uses a static permittivity of 16 to 27 by axis.", "A limit is the Fermi level at which the first of these native defects costs nothing, and says nothing of whether a dopant dissolves or is shallow.", "The remaining notes are on the crystal's structure and ground state.", "The gap in r²SCAN is typically 20 to 30% too narrow, by our tests."], "caution": "Some of these results are doubtful; see the notes after them.", "structure": {"cell": {"a": 5.015, "c": 10.493}, "sites": [["Zr", "2a", 0, 0, 0], ["Zr", "4d", 0, 0.5, 0.25], ["Ge", "2b", 0, 0, 0.5], ["O", "8i", 0.1961, 0.1961, 0.1598], ["O", "8i", 0.2132, 0.2132, 0.4113]], "relaxed_in": "r²SCAN", "starting_structure": "a measured one from the Crystallography Open Database"}, "values": {"host_band_gap_eV": 5.72, "p_type_limit_above_valence_band_eV": 1.55, "n_type_limit_below_conduction_band_eV": 1.3, "growth_for_these_limits": "the best for each doping"}, "ground_state": {"method": "r²SCAN", "program": "our DFT code", "energy_above_hull_meV_per_atom": 2, "magnetic_order": "none"}, "notes_on_the_results": {"notes": ["Aligned by the mean electrostatic potential, HSE06's valence-band top lies 0.74 eV below r²SCAN's, and its conduction-band bottom 0.39 eV above r²SCAN's, whose gap is 4.60 eV with the supercell's settings. HSE06 can make a gap this wide too narrow, and both limits too hopeful. In our tests the limits were up to 0.7 eV too hopeful in main-group oxides and nitrides, and the gaps fell shortest in salts, while those of titanates and a tantalate were about right. The chemical potentials are bounded by the crystal's competing phases, calculated in our DFT code with r²SCAN at 0 K, and by O₂ at 1000 K and 1 bar, with free energies from CODATA and the NIST-JANAF tables. Any lower form of its own formula is ignored. These energies put the crystal 2 meV per atom above its competing phases of other formulas, which is within the functional's error, so it is taken as level with them, which narrows the chemical potentials' range or fixes them.", "With r²SCAN, VASP also relaxed the defects that come within 0.2 eV of setting a limit in a larger supercell, of 144 atoms whose images lie 11.9 Å apart, and corrected them likewise. That changed their energies by +0.16 eV for the GeO₄ vacancy (4+), +0.34 eV for the Zr vacancy (4−), +0.72 eV for O on Zr (6−) and +0.19 eV for the Ge vacancy (4−). The results include those changes, while the structures and the other defects' energies are the first cell's. The first cell alone gave a p-type limit of 1.59 eV and an n-type limit of 1.39 eV. In our tests, doubling the cell once more moved such defects' pinning levels by 0.03 eV on average, either way, and by 0.16 at most.", "p-type limit: 1.55 eV, counted from the valence-band top into the gap. With the Fermi level there, the GeO₄ vacancy (4+) costs nothing. This is with chemical potentials, counted from the elements at 0 K, of −9.03 eV for Zr, −3.38 eV for Ge and −1.10 eV for O, in equilibrium with O₂ gas at 1000 K and 1 bar, solid ZrO₂ from the Materials Project and solid ZrGeO₄ from the Materials Project.", "In that growth, with the Fermi level at the valence-band top, the formation energies, in the order in which the donors would pin it, are −6.19 eV for the GeO₄ vacancy (4+), −2.63 eV for the O vacancy (2+), −5.90 eV for the GeO₄ vacancy (5+, spin 1/2), −5.85 eV for Ge on O (6+), −3.68 eV for interstitial Ge (4+), −3.60 eV for Ge on O (5+, spin 1/2), −4.00 eV for Zr on O (6+), −1.71 eV for the GeO₄ vacancy (3+, spin 1/2), −1.52 eV for interstitial Zr (4+), −1.40 eV for Ge on O (4+), −1.16 eV for Zr on O (5+, spin 1/2), 0.46 eV for Zr on O (4+), 0.81 eV for interstitial Ge (3+, spin 1/2), 1.10 eV for interstitial Zr (3+, spin 1/2), 0.71 eV for the O vacancy (+, spin 1/2), 2.24 eV for Ge on O (3+, spin 1/2), 3.37 eV for Zr on O (3+, spin 1/2), 3.39 eV for interstitial Ge (2+), 4.13 eV for Ge on O (2+), 6.58 eV for O on Ge (2+, spin 1), 6.66 eV for Zr on O (2+), 6.42 eV for O on Ge (+, spin 1/2), 7.41 eV for interstitial Ge (+, spin 1/2), 7.48 eV for O on Zr (+, spin 1/2), 8.57 eV for Ge on O (+, spin 1/2) and 10.95 eV for Zr on O (+, spin 1/2). Where a defect costs more at a greater charge, by these energies it never takes that charge with the Fermi level in the gap. For a lower form of Zr on O (6+) there is only a rough estimate from PBEsol, by which it would pin the Fermi level later. Around the GeO₄ vacancy (4+), its 12 nearest Zr (at first 3.55 to 3.63 Å away) move by up to 0.2 Å outwards, counted from where the ion's middle was.", "n-type limit: 1.30 eV, counted from the conduction-band bottom into the gap. With the Fermi level there, the Zr vacancy (4−) costs nothing. This is with chemical potentials, counted from the elements at 0 K, of −5.65 eV for Zr, 0.00 eV for Ge and −2.79 eV for O, in equilibrium with elemental Ge, solid ZrO₂ from the Materials Project and solid ZrGeO₄ from the Materials Project.", "In that growth, with the Fermi level at the conduction-band bottom, the formation energies, in the order in which the acceptors would pin it, are −5.22 eV for the Zr vacancy (4−), −4.77 eV for the Ge vacancy (4−), −6.77 eV for O on Zr (6−), −5.93 eV for O on Ge (6−), −1.89 eV for Ge on Zr (2−), −4.22 eV for the Ge vacancy (5−, spin 1/2), −1.69 eV for interstitial O (2−), −2.14 eV for interstitial O (3−, spin 1/2), −2.64 eV for O on Ge (5−, spin 1/2), −0.93 eV for the Ge vacancy (3−, spin 1/2), −1.09 eV for O on Zr (4−), −0.85 eV for O on Ge (4−), −0.15 eV for Ge on Zr (−, spin 1/2), −0.41 eV for the Zr vacancy (3−, spin 1/2), 2.16 eV for O on Zr (3−, spin 1/2), 2.21 eV for O on Ge (3−, spin 1/2), 3.46 eV for Ge on O (4−), 4.27 eV for Ge on O (3−, spin 1/2), 8.00 eV for Zr on O (5−, spin 1/2), 8.14 eV for Zr on O (4−), 4.08 eV for Ge on O (2−), 2.09 eV for interstitial O (−, spin 1/2), 5.02 eV for O on Ge (2−), 5.46 eV for O on Zr (2−), 8.49 eV for Zr on O (3−, spin 1/2), 10.40 eV for Zr on O (2−, spin 1), 5.44 eV for Ge on O (−, spin 1/2), 8.58 eV for O on Ge (−, spin 1/2), 9.18 eV for O on Zr (−, spin 1/2) and 10.79 eV for Zr on O (−, spin 1/2). Where a defect costs more at a greater charge, by these energies it never takes that charge with the Fermi level in the gap. Around the Zr vacancy (4−), its 8 nearest O (at first 2.05 to 2.47 Å away) move about 0.15 Å outwards.", "O on Zr (2+), O on Ge (4+) and O on Ge (3+) are left out, since each doesn't hold that charge here, and takes electrons from the valence band or from distant atoms. O on Zr (7−) is left out, since it doesn't hold that charge here, and gives electrons to the conduction band or to distant atoms. Whether a defect holds a charge was tested only in PBEsol or r²SCAN, so a state that is left out might be held with the Fermi level between r²SCAN's band edge and HSE06's. A hole or an electron in a wide orbital that is made of a band's own states is taken to move with that band's edge from r²SCAN to HSE06. The formation energies above include that change, which is 0.74 eV for the GeO₄ vacancy (5+, spin 1/2), 0.74 eV for O on Ge (2+, spin 1), 0.74 eV for the Zr vacancy (3−, spin 1/2) and 0.39 eV for the Ge vacancy (5−, spin 1/2)."]}, "run_times": {"this_property": ["Our DFT code, r²SCAN single point (12 atoms, 75 k-points): 4 s on 4 vCPUs (AMD EPYC 9R45).", "Our DFT code, HSE06 single point with band energies (12 atoms, 75 k-points, bands at 6 k-points): 53 s on 16 vCPUs (AMD EPYC).", "Our DFT code, r²SCAN single point with band energies (12 atoms, 147 k-points, bands at 4 k-points): 10 s on 4 vCPUs (Intel Xeon 6975P-C).", "Our DFT code, r²SCAN DFPT Γ-point phonons, permittivity and Born charges with their ground state (12 atoms, 75 k-points, 75-point k-mesh for the density and further k-points of its own for the field's response): 77 s on 4 vCPUs (Intel Xeon Platinum 8488C).", "pydefect, finite-size charge corrections, 201 runs: 2 to 4 s each on 4 vCPUs, summing to 8.9 min.", "Its runs, timed or not, include those on the perfect crystal, and any on an element, but not those behind its hull of competing phases."]}}